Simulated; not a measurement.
{"formula": "Hf2RhGa2", "space_group": "P4/mbm", "property": "Bader charges", "method": {"name": "r²SCAN, with Bader's analysis of the density", "program": "our DFT code", "known_error": "In our tests on over 100 crystals, our DFT code's and VASP's mean charges of an element differed by 0.01 e in the median, and by about 0.3 e at most, in perchlorates, where our DFT code's match a calculation with all the electrons."}, "notes": ["A Bader charge is not an oxidation state: in a salt it's usually smaller, and in an alloy it also counts how the atoms share the space.", "Our own script averages the atoms' charges, and gives any maximum of the density on a bond between two like atoms of a non-metal or metalloid to those atoms.", "Electrons between the atoms, as in an electride, count as an atom's unless the density has a maximum there.", "The values leave out spin–orbit coupling."], "structure": {"cell": {"a": 6.545, "c": 3.996}, "sites": [["Hf", "4g", 0.172, 0.672, 0], ["Rh", "2b", 0, 0, 0.5], ["Ga", "4h", 0.366, 0.866, 0.5]], "relaxed_in": "r²SCAN", "starting_structure": "a calculated one from the Alexandria database"}, "values": {"mean_charges_e": {"Hf": 1.5, "Rh": -1.23, "Ga": -0.89}, "mean_basin_volumes_Å3": {"Hf": 14.8, "Rh": 21.9, "Ga": 17.1}}, "ground_state": {"method": "r²SCAN", "program": "our DFT code", "energy_above_hull_meV_per_atom": 32, "magnetic_order": "none"}, "run_times": {"this_property": ["Our DFT code, r²SCAN single point with Bader charges (10 atoms, 504 k-points): 32 s on 4 vCPUs (AMD EPYC)."]}}